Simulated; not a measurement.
{"material": "amorphous Hf₇₀Zn₃₀ oxide", "nominal_atomic_percent": {"Hf": 25.93, "O": 62.96, "Zn": 11.11}, "how_its_cells_were_made": "The learned potential PET-MAD-S 1.6 cooled 6 melts of about 100 atoms (starting temperature 4200 to 4500 K) at 92 to 99 K/ps, with its pressure corrected to DFT's, to 45% of their starting temperature, and then to 300 K in a few ps. VASP, in r²SCAN+rVV10 without spin, then relaxed each glass's atoms and volume at 0 K. Springs kept the hot anions from pairing. So fast a quench leaves more disorder than a real glass has, and the composition may really crystallise or unmix.", "cell": "Number 3 of 6. One cell's values scatter about the glass's.", "atoms_in_the_cell": {"Hf": 26, "O": 63, "Zn": 11}, "structure": {"method": "A learned potential's quench, last relaxed in r²SCAN+rVV10 by our DFT code.", "cubic_cell_side_angstrom": 10.632, "positions_angstrom": {"Hf": [[1.64, 3.24, 6.06], [4.55, 2.17, 5.65], [6.71, 1.57, 3.22], [9.13, 0.85, 5.36], [3.98, 9.63, 3.91], [1.42, 10.46, 5.71], [9.81, 0.02, 8.6], [2.4, 1.88, 2.74], [4.82, 3.75, 8.6], [10.36, 2.6, 0.96], [4.51, 9.88, 0.39], [4.99, 6.78, 10.13], [9.97, 7.87, 10.41], [9.95, 6.05, 6.03], [2.83, 1.07, 8.48], [10.18, 3.32, 8.53], [7.51, 4.08, 0.69], [7.47, 3.77, 5.56], [4.54, 8.5, 6.99], [0.34, 5.06, 2.96], [8.2, 6.5, 2.96], [2.77, 7.38, 1.76], [7.59, 5.47, 8.36], [6.67, 1.05, 8.03], [4.84, 4.63, 2.7], [7.42, 8.53, 8.59]], "O": [[7.37, 7.97, 3.84], [8.34, 2.23, 1.21], [6.1, 5.01, 9.94], [4.35, 6.07, 1.31], [0.38, 1.72, 5.48], [2.58, 10.58, 10.2], [9.13, 1.71, 7.45], [0.68, 4.71, 4.94], [3.41, 3.47, 1.75], [2.97, 9.18, 5.74], [0.57, 7.47, 6.3], [3.47, 2.7, 9.7], [8.29, 5.32, 4.66], [8.4, 10.1, 6.68], [10.4, 9.95, 4.63], [8.36, 2.48, 4.26], [8.13, 6.89, 9.78], [3.42, 8.07, 10.51], [1.36, 2.45, 7.97], [0.74, 3.17, 2.69], [2.33, 8.0, 3.63], [3.8, 0.73, 1.75], [1.05, 10.38, 7.78], [2.32, 0.19, 3.88], [0.63, 4.83, 7.41], [4.73, 1.74, 7.7], [10.13, 6.78, 3.82], [8.75, 4.3, 9.69], [8.8, 4.3, 7.07], [1.73, 5.66, 1.75], [5.05, 0.8, 4.2], [0.66, 3.85, 10.35], [9.43, 8.64, 8.6], [9.29, 4.76, 1.8], [8.28, 6.88, 7.08], [3.61, 3.82, 6.78], [6.48, 0.03, 1.78], [3.36, 6.75, 6.89], [5.35, 8.82, 5.18], [1.02, 7.24, 9.45], [10.09, 1.67, 9.8], [8.84, 7.91, 1.58], [0.88, 1.12, 1.6], [6.0, 2.93, 1.68], [6.68, 1.86, 6.15], [6.73, 5.37, 2.1], [6.02, 8.55, 10.34], [5.78, 3.41, 4.29], [3.59, 9.68, 8.21], [6.63, 2.79, 9.1], [5.81, 7.11, 8.17], [2.83, 1.22, 6.32], [6.08, 9.72, 7.57], [6.09, 4.63, 6.99], [4.34, 8.76, 2.17], [0.93, 8.32, 1.45], [7.84, 0.03, 3.97], [7.83, 10.53, 9.31], [5.44, 0.68, 9.98], [4.18, 5.72, 4.15], [2.97, 2.9, 4.44], [10.17, 9.85, 10.5], [3.56, 5.36, 9.31]], "Zn": [[7.32, 0.85, 0.25], [2.47, 4.35, 0.16], [2.03, 8.82, 9.02], [1.18, 10.12, 0.8], [4.58, 2.12, 0.58], [1.96, 6.03, 8.23], [0.27, 8.55, 3.36], [7.65, 9.27, 2.37], [4.49, 5.43, 5.98], [2.21, 7.24, 5.38], [7.28, 9.15, 5.35]]}}, "density": {"method": "The volume that VASP's r²SCAN+rVV10 gave after the learned potential's quench.", "known_error": "It was 4% from the measured density (root mean square) in 45 oxide glasses and dense films.", "g_per_cm3": 8.8}, "thermal_conductivity": {"method": "Calculated by the harmonic theory of Allen and Feldman, in r²SCAN+rVV10 without spin, by our plane-wave PAW DFT code. That relaxed the cell's atoms again at its volume, to 0.003 eV/Å, and found its force constants by perturbation theory, at 500 eV and Γ. They were interpolated to 4×4×4 wavevectors, with the long-ranged forces of the Born charges. A mode's diffusivity sums its couplings to the others by the heat flux, and we gave that sum's delta function a Gaussian's standard deviation of 1.1 meV, which is four spacings of the lower half of the modes. The modes have Bose–Einstein statistics, and the structure is frozen at every temperature. Anharmonicity, the long free paths of sound waves, any electrons' heat and a film's interfaces are left out.", "known_error": "It usually reads low, and it failed its check on films. For about 55 bulk oxide glasses at room temperature, it gave a median 0.8 of the measured value, and 0.65 to 1.1 for eight in ten. About a quarter of those were measured as diffusivities, which we multiplied by our own heat capacities. For 19 oxide and nitride films the median was 0.8 too, but that range was 0.5 to 1.6, and it predicted the changes between one laboratory's films no better than assuming none. In–Zn and In–Ga–Zn oxides read 0.45 to 0.75, and no oxide of Hf or Zr could be checked. Other temperatures are nearly unchecked, and the cold values can be much lower still, as Si₃N₄'s was at 100 K.", "at_300_k_w_per_m_k": 0.832, "along_x_y_and_z_at_300_k_w_per_m_k": [0.819, 0.858, 0.821], "by_temperature_w_per_m_k": {"100 K": 0.417, "150 K": 0.572, "200 K": 0.688, "250 K": 0.773, "300 K": 0.832, "400 K": 0.907, "500 K": 0.947, "600 K": 0.972}}, "dielectric_response": {"method": "Perturbation theory in r²SCAN+rVV10 by our DFT code, on a shifted 2×2×2 mesh, with the ions' part from the harmonic modes at Γ. One soft mode can dominate that part in a cell.", "known_error": "These weren't themselves checked against measurements. In 356 oxide cells both constants were a median 2% above those of a method in VASP, whose static constant erred by about 25% against measured oxides. That one was 1.6 to 1.8 times too high for five of nine films with much La or Zr, and only 0.4 to 0.6 of the four highest measured constants, those of Nb₂O₅, SrTa₂O₆, LaLuO₃ and a bismuth borate.", "electronic_dielectric_constant": 4.35, "static_dielectric_constant": 19.0, "mean_born_charges_e": {"Hf": 4.91, "O": -2.42, "Zn": 2.23}}, "run_times": ["r²SCAN+rVV10 relaxation, perturbation theory with a field and Allen–Feldman sums in our DFT code (100 atoms): 903 s on 16 vCPUs (AMD EPYC)."]}